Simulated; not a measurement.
{"formula": "Nb6Cu7", "space_group": "R-3m", "property": "Bader charges", "method": {"name": "r²SCAN, with Bader's analysis of the density", "program": "our DFT code", "known_error": "In our tests on over 100 crystals, our DFT code's and VASP's mean charges of an element differed by 0.01 e in the median, and by about 0.3 e at most, in perchlorates, where our DFT code's match a calculation with all the electrons."}, "notes": ["Sites are numbered by element in the order of the structure's list, and are given only where an element's atoms differ by 0.05 e or more.", "A Bader charge is not an oxidation state: in a salt it's usually smaller, and in an alloy it also counts how the atoms share the space.", "Our own script averages the atoms' charges, and gives any maximum of the density on a bond between two like atoms of a non-metal or metalloid to those atoms.", "Electrons between the atoms, as in an electride, count as an atom's unless the density has a maximum there.", "The remaining notes are on the crystal's structure and ground state.", "r²SCAN can give a metal moments that are too large, or that the real one lacks, and can choose the wrong order."], "structure": {"cell": {"a": 4.943, "c": 26.608}, "sites": [["Nb", "6c", 0, 0, 0.1689], ["Nb", "6c", 0, 0, 0.3482], ["Nb", "6c", 0, 0, 0.4541], ["Cu", "3a", 0, 0, 0], ["Cu", "18h", 0.1662, 0.8338, 0.7418]], "relaxed_in": "r²SCAN", "starting_structure": "a calculated one from the Open Quantum Materials Database"}, "values": {"mean_charges_e": {"Nb": 0.62, "Cu": -0.53}, "charges_of_unlike_sites_e": {"Nb1": 0.54, "Nb2": 0.82, "Nb3": 0.48, "Cu1": -0.43, "Cu2": -0.54}, "mean_basin_volumes_Å3": {"Nb": 15.9, "Cu": 13.2}}, "ground_state": {"method": "r²SCAN", "program": "our DFT code", "energy_above_hull_meV_per_atom": 36, "magnetic_order": "ferromagnetic"}, "run_times": {"this_property": ["Our DFT code, r²SCAN single point with Bader charges (13 atoms, 784 k-points, spin-polarised): 55 s on 16 vCPUs (AMD EPYC)."]}}